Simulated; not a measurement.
{"formula": "Y3TaO7", "space_group": "Cmcm", "property": "point defect", "of": {"defect": "Y vacancy", "site": ["Y", "4a", 0, 0, 0]}, "method": {"name": "r²SCAN supercell at one k-point, searched from several starting structures in PBEsol, corrected for its size, and set against HSE06's band edges", "program": "VASP 6.6.1, with our DFT code for the band edges and the permittivity, and pydefect 0.10.1 for the correction", "known_error": "This sort of defect wasn't checked systematically, but donors' levels deeper than 0.1 eV were 0.4 eV from measured ones on average, and anion vacancies' 0.6 eV; formation energies were 0.5 eV off for Schottky and Frenkel pairs, nearly all in halides, and a like calculation of neutral oxygen vacancies was 0.8 eV off."}, "notes": ["The band edges are HSE06's, by our DFT code, 5.1 eV apart. Aligned by the mean electrostatic potential, HSE06's valence-band top lies 0.73 eV below r²SCAN's, and its conduction-band bottom 0.33 eV above r²SCAN's, whose gap is 4.05 eV with the supercell's settings. These values leave out spin–orbit coupling, which narrows the ground state's gap by 0.10 eV. Unless it is said below, a deep level stays put while those edges move, so its depth changes by that edge's shift.", "Only the nearest neighbours are listed, so longer bonds may be left out.", "The remaining notes are on the crystal's structure and ground state.", "In a wide-gap oxide of Ti, V, Nb, Ta, Mo or W, the gap in r²SCAN is typically 0 to 15% below the measured edge of absorption, by our tests.", "With spin–orbit coupling a gap in r²SCAN is usually too narrow, so it needn't be nearer the real one than the gap without."], "caution": "Some of these results are doubtful; see the notes after them.", "values": {"stable_charges": null, "transition_levels": null, "formation_energy_with_fermi_level_at_valence_band_top_eV": null, "formation_energy_with_fermi_level_in_mid_gap_eV": null}, "structure": {"cell": {"a": 7.405, "b": 10.488, "c": 7.466}, "sites": [["Y", "4a", 0, 0, 0], ["Y", "8g", 0.2329, 0.267, 0.25], ["Ta", "4b", 0, 0.5, 0], ["O", "4c", 0, 0.138, 0.25], ["O", "4c", 0, 0.4342, 0.25], ["O", "4c", 0, 0.8709, 0.25], ["O", "16h", 0.1968, 0.3754, 0.532]], "relaxed_in": "r²SCAN", "starting_structure": "a calculated one from the Materials Project"}, "ground_state": {"method": "r²SCAN", "program": "our DFT code", "energy_above_hull_meV_per_atom": 0, "magnetic_order": "none"}, "notes_on_the_results": {"notes": ["By its imaginary polar vibration the perfect crystal would distort at 0 K, and these numbers are for the undistorted form.", "Charges from +3 to −3 were calculated, in a supercell of 66 atoms whose images lie 9.8 Å apart. There, at one mean-value k-point, away from Γ, VASP relaxed 56 defect structures with PBEsol, and then, with r²SCAN, the best at each charge that the defect held. A relaxation stops, often at its first step in the second functional, once it is predicted to gain under 4 meV more in the first or 8 meV in the second, and that gain is counted. One that runs out of steps may have up to 50 meV left. The size correction (after Kumagai and Oba) uses a static permittivity taken as 22 to over 200 by axis. In our DFT code's perturbation theory with r²SCAN a polar vibration is imaginary, at 39i cm⁻¹, so the crystal has no static permittivity of its own, and that vibration is taken as real and very soft. Of two sites it is on the one that is lowest at a charge of −3, by 0.39 eV in PBEsol. Its other charges were started only there, and on another site its levels may differ.", "The defect's levels aren't settled, since at a charge of +2 a run didn't finish or didn't settle.", "The study goes on without counting those runs of the defect, so none of the numbers below is settled. That leaves no calculated state at a charge of +2, though one there may be stable. It may lie far lower, so any formation energy below may be far too high, and any charge beyond those that were calculated is a guess. Started from the distortion around one of the defect's states, the perfect supercell falls by 0.19 eV in PBEsol, and each state's energy may hold a gain of that kind. As the Fermi level rises through the gap, the defect's charge goes from +3 to +1, then −2, then −3. (+3/+1) isn't settled: at a charge of +2, a state that holds its electron may be missing. Whatever that state's energy, the charges +3 and +1 cross 0.21 eV above the valence-band top and 4.91 eV below the conduction-band bottom. The charge of +1 may not be stable at all, since the state at a charge of +2 may lie lower. (+1/−2) isn't settled: at a charge of 0, its hole might trap itself in so polar a crystal, and no distortion that would trap it was calculated. The charge of +1 may not be stable at all, since the state at a charge of 0 may lie lower. (−2/−3) lies 1.18 eV above the valence-band top and 3.94 eV below the conduction-band bottom: its hole traps itself on a single O (one with 3 Y neighbours). That comes from the closed shell's own orbital, counted from the band edge, which avoids the self-interaction that spreads such a carrier. This level moves with that edge, so HSE06's shift is no part of its depth.", "At a charge of −3, its 8 nearest O (at first 2.31 to 2.61 Å away) move about 0.3 Å outwards. At a charge of +1, one O atom nearby moves 2.5 Å, and then has 1 O at 1.52 Å, and 4 atoms have between them formed 2 O–O bonds of 1.52 Å. At a charge of +3, one O atom nearby moves 2.8 Å, into the empty site, and then has 2 O at 1.39 to 1.49 Å, while 2 other O atoms move 1.6 to 1.7 Å towards the site, and 4 atoms have between them formed 3 O–O bonds of 1.39 to 1.52 Å. At a charge of −2 the defect has the trapped hole. 78% of its orbital is on one O. The O's 3 bonds to Y, of 2.12 to 2.23 Å, lengthen by between 0.15 and 0.18 Å.", "Formation energy, not settled: 0.78 eV with the Fermi level in mid-gap (3.48 eV at the valence-band top and −6.90 eV at the conduction-band bottom), under the conditions of growth that favour the defect most, with a chemical potential, counted from the element at 0 K, of −8.08 eV for Y, in equilibrium with O₂ gas at 1000 K and 1 bar and solid YTaO₄ from the Materials Project. Under the conditions that favour it least, it costs 5.49 eV more. Where the energy is below zero, the defect would form until it had moved the Fermi level.", "At a charge of −2 the defect can capture an electron from the conduction-band bottom, which frees 3.94 eV. Its luminescence isn't settled, since its levels aren't, so these numbers are only for information. The atoms then move, by 2.9 amu^½ Å in mass-weighted distance, and give 1.23 eV to phonons, so the emission peaks at 2.70 eV. Of that relaxation, 0.42 eV is the correction for the cell's size, mostly for the ions' polarisation beyond it. The motion and its forces are only those within the cell. By the forces that set off that motion, the phonons' mean energy is 49 meV, and so the Huang–Rhys factor is 25. That makes the band 0.58 eV wide at half its height in the cold, and 0.68 eV at 300 K. The two states' parabolas cross 1.5 eV up, which is the classical barrier to capture without light. Any error in HSE06's gap passes into these energies.", "At a charge of +3, +2, +1 and −1 at least one starting structure didn't settle, or rearranged the whole cell, and is left out. At a charge of −1 or above, the vacancy's holes can bond the anions around it in many ways. So further starting structures brought those anions together, or moved one towards the empty site. The most promising new structures, if any, were also relaxed in r²SCAN, and count where it finds them clearly lower. A still lower one isn't ruled out.", "These further numbers aren't settled. A state at a charge of 0 isn't counted, since this method can't put a further, loosely held hole on the same footing as the trapped first one. If it is counted, then by r²SCAN's own states, at +3, +1, 0, −1 and −3, without the trapped one, the metastable (0/−1) lies 1.03 eV above the valence-band top, and (+1/−3) lies 1.14 eV above the valence-band top. With a calculated band mass of 1.3 free-electron masses, a hydrogen-like model would bind the electron at a charge of +2 by roughly 0.051 eV.", "Another form of this crystal is 3 meV per atom lower, so this one may be unstable to a distortion that this supercell can't hold."]}, "run_times": {"this_property": ["Our DFT code, r²SCAN single point (22 atoms, 36 k-points): 10 s on 4 vCPUs (AMD EPYC).", "Our DFT code, HSE06 single point with band energies (22 atoms, 3×3×3 k-mesh, bands at 3 k-points): 71 s on 16 vCPUs (AMD EPYC).", "Our DFT code, r²SCAN single point with band energies (22 atoms, 64 k-points, bands at 4 k-points): 17 s on 4 vCPUs (AMD EPYC).", "Our DFT code, r²SCAN DFPT Γ-point phonons, permittivity and Born charges with their ground state (22 atoms, 36 k-points, further k-points of its own for the field's response): 52 s on 16 vCPUs (AMD EPYC).", "pydefect, finite-size charge corrections, 69 runs: 2 to 10 s each on 4 vCPUs, summing to 4.0 min.", "Its runs, timed or not, include those on the perfect crystal, and any on an element, but not those behind its hull of competing phases."]}}